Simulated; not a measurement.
{"formula": "CdZn4Te4S", "space_group": "Imm2", "property": "electric field gradients and quadrupole couplings", "method": {"name": "r²SCAN+rVV10", "program": "dft", "known_error": "In our tests on 74 crystals, 83 quadrupole couplings of various elements lay typically 10% from the measured ones, and within 25% four times in five, though small ones can be far off."}, "notes": ["The gradients are for atoms at rest. Vzz is the tensor's principal value of largest size. A coupling is the size of eQVzz/h, for the isotope's tabulated quadrupole moment Q (Stone, IAEA, INDC(NDS)-0833, 2021). A site's number counts its element's sites in the structure's order.", "Spin–orbit coupling is left out, which can move the gradients at and beside Te. In our tests it moved some heavy elements' by next to nothing, and Bi's in Bi₂Se₃ by over half.", "The remaining notes are on the crystal's structure and ground state.", "The gap in r²SCAN+rVV10 is typically 20 to 30% too narrow, by our tests.", "With spin–orbit coupling a gap in r²SCAN+rVV10 is usually too narrow, so it needn't be nearer the real one than the gap without."], "structure": {"cell": {"a": 4.276, "b": 21.19, "c": 6.039}, "sites": [["Cd", "2a", 0, 0, 0], ["Zn", "4d", 0, 0.2031, 0.0543], ["Zn", "4d", 0, 0.4078, 0.0528], ["Te", "4d", 0, 0.1009, 0.3018], ["Te", "4d", 0, 0.3045, 0.3023], ["S", "2b", 0, 0.5, 0.2638]], "relaxed_in": "r²SCAN+rVV10", "starting_structure": "a calculated one, made by putting other elements into a structure from the Materials Project or the Crystallography Open Database and relaxing it with the learned potential PET-OMat"}, "values": {"sites": {"Cd": {"Vzz_1e21_V_per_m2": 1.53, "asymmetry": 0.33}, "Zn1": {"Vzz_1e21_V_per_m2": -0.62, "asymmetry": 0.79, "Vzz_axis": "towards a neighbouring Te", "isotope": "67Zn", "quadrupole_coupling_size_MHz": 1.83, "highest_NQR_line_MHz": 0.501}, "Zn2": {"Vzz_1e21_V_per_m2": -1.61, "asymmetry": 0.67, "Vzz_axis": "towards a neighbouring S", "isotope": "67Zn", "quadrupole_coupling_size_MHz": 4.76, "highest_NQR_line_MHz": 1.33}, "Te1": {"Vzz_1e21_V_per_m2": 2.9, "asymmetry": 0.66}, "Te2": {"Vzz_1e21_V_per_m2": 1.43, "asymmetry": 0.16}, "S": {"Vzz_1e21_V_per_m2": -1.41, "asymmetry": 0.1, "isotope": "33S", "quadrupole_coupling_size_MHz": 2.36, "highest_NQR_line_MHz": 1.18}}}, "ground_state": {"method": "r²SCAN+rVV10", "program": "dft", "energy_above_hull_meV_per_atom": 28, "magnetic_order": "none"}, "run_times": {"this_property": ["r²SCAN+rVV10 single point with electric field gradients (10 atoms, 200 k-points): 24 s on 4 vCPUs (AMD EPYC)."]}}